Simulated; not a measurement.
{"material": "amorphous SiO₂/largely crystalline HfO₂ with an oxide layer of 75% Zr and 25% Sr", "family": "dipole layers between amorphous silica and largely crystalline hafnia", "design": {"dopant": "Sr", "codopant": "Zr", "share": 75}, "added_cations_1e14_per_cm2": {"Sr": 1.81, "Zr": 5.44}, "method": "Learned potentials made this structure. NEP89 quenched the two films, and PET-MAD relaxed them, and then, with every mass set to 25 u, melted the middle of the stack at 5000 K, held it at 3200 K for 4.5 ps, cooled it to 1400 K in 9 ps and then to 100 K, and relaxed it. r²SCAN at 500 eV (PAW, Γ point, dipole correction) then relaxed it for up to 12 steps, towards 0.12 eV/Å. Atoms tagged 0 stayed where the potentials put them, and those tagged 2 moved as one body. The undoped stacks' and crystalline oxides' values were calculated beforehand in the DFT code, with the same PAW files. A threshold shift is the vacuum step of a blank, which is the same stack with a layer of HfO₂, less this stack's.", "check_against_measurements": "This method missed its check: for six elements, differences between mean shifts were 0.32 V off, where 0.25 was allowed and predicting no change gives 0.44. That supports a large change's direction, and not its size. The other quantities are unchecked. Measured with Sr alone, in other stacks: the most negative of five caps of unknown dose (Kirsch et al., Applied Physics Letters, 2008), whose shifts were 0.25 to 0.6 V in size (Sivasubramani et al., VLSI Symposium 2007). No measured shift was compared for Zr.", "limits": "There is no silicon channel, gate metal or fixed charge, and the layer was put at the interface by hand. The potentials have no explicit long-range electrostatics. PET-MAD's energies favour large dipoles more than r²SCAN's do, so it probably exaggerates differences between layers. The slab's free faces can set its gap. The melt's height is fixed by an assumed volume for each oxide, which the added thickness mostly repeats.", "note": "This is one small glass. Its step scatters from glass to glass by 0.6 to 1.2 V, depending on the layer, so only the mean of many is a prediction. A state's shares are as the DFT code divides it among the atoms, and another division would give other shares.", "zero_of_the_shifts": "The blank only adds HfO₂ to HfO₂, which should shift nothing, yet its vacuum step lies 0.26 ± 0.05 V from that of the stack with no layer, for an unknown cause. So the zero of these shifts is unsure by about that much, and those from the blank were mostly more negative than the measured ones.", "threshold_shift_of_all_cells_V": {"mean": -0.429, "standard_error": 0.064, "cells": 127, "mean_from_the_stack_with_no_layer": -0.161}, "r2SCAN": {"vacuum_step_hafnia_less_silica_eV": 0.122, "slab_gap_eV": 3.905, "highest_filled_state_shares": {"Si": 0.0, "O": 0.95, "Hf": 0.04, "Sr": 0.0, "Zr": 0.0}, "lowest_empty_state_shares": {"Si": 0.15, "O": 0.53, "Hf": 0.03, "Sr": 0.02, "Zr": 0.28}, "threshold_shift_V": -1.37, "largest_force_left_eV_per_angstrom": 0.029, "dopants": {"Sr": {"effective_coordination_number": 5.3, "oxygen_bond_angstrom": 2.54, "share_of_its_oxygens_on_Si": 0.7, "share_of_its_oxygens_on_Hf": 0.4}, "Zr": {"effective_coordination_number": 5.29, "oxygen_bond_angstrom": 2.076, "share_of_its_oxygens_on_Si": 0.33, "share_of_its_oxygens_on_Hf": 0.7}}, "Si_O_Si_bridges": 42, "oxygens_on_one_Si": 12, "O_O_bonds": 0}, "structure_from_the_learned_potentials": {"cell_angstrom": [10.5, 10.5, 29.0], "elements": "Si O O O O O O Si O Si O O Si O Si Si O O O O O O O Si O Si Si Si O Si O O Si O Si O O O Si Si O O O O O O Si Si O O O O O O Si Si O O O O O Si Si O O O O Si O Si O Si Hf O O Hf O O Hf Hf Hf O O Hf O O Hf O O O O O O Hf Hf O O Hf O O O O O O O O Hf O O Hf O O Hf Hf O O Hf O O O O O O Hf O Hf O O O Hf O O O Hf Hf Hf Hf O O O O O Hf Hf O O O Sr O Zr O O O Zr O O O O Zr Sr O Zr O Zr O Zr", "tags": "1110101010101110100110010101011000111110100101100001110011010011010000012111122211122211212122121112111211122212212212112221211112122121212122221111111111111111111111", "positions_angstrom": [[7.081, 3.631, 13.558], [2.759, 9.324, 11.661], [1.183, 9.208, 14.602], [4.388, 4.452, 6.04], [1.502, 6.582, 14.023], [7.135, 4.186, 5.972], [3.26, 5.062, 12.514], [8.097, 5.47, 6.348], [7.078, 2.497, 12.298], [2.338, 1.19, 5.784], [6.378, 1.617, 9.767], [5.652, 2.505, 7.417], [5.556, 7.54, 9.625], [6.854, 6.479, 9.923], [0.484, 7.751, 14.615], [0.326, 8.301, 8.409], [8.179, 10.094, 11.135], [5.387, 7.601, 8.017], [7.51, 8.94, 6.95], [5.795, 10.16, 12.578], [3.18, 6.509, 16.31], [2.685, 3.723, 7.752], [7.8, 0.941, 7.541], [1.79, 5.744, 12.558], [9.202, 10.196, 5.395], [6.487, 2.864, 10.831], [0.176, 9.542, 5.726], [2.607, 8.059, 10.63], [9.549, 5.746, 5.647], [4.296, 3.804, 12.587], [9.647, 7.78, 13.691], [5.148, 8.707, 5.755], [6.307, 1.23, 8.189], [0.181, 9.492, 7.341], [1.014, 1.601, 10.316], [8.236, 4.658, 13.211], [9.666, 8.455, 9.588], [4.053, 7.36, 10.225], [7.296, 5.146, 9.066], [5.132, 10.328, 6.012], [7.429, 2.939, 14.995], [1.743, 5.409, 5.812], [5.978, 4.854, 8.253], [1.741, 6.911, 11.415], [0.517, 6.892, 7.619], [2.65, 1.442, 9.819], [8.145, 8.316, 14.147], [0.481, 6.482, 6.045], [0.49, 7.967, 5.259], [2.345, 2.781, 5.326], [3.814, 0.568, 5.466], [6.143, 8.852, 10.332], [1.727, 8.44, 9.296], [0.515, 4.826, 12.39], [2.765, 4.144, 6.181], [6.256, 7.944, 6.687], [7.559, 3.977, 10.161], [7.388, 8.054, 12.66], [8.501, 5.274, 7.923], [5.014, 3.527, 11.113], [6.557, 0.323, 5.349], [7.849, 10.387, 6.28], [6.848, 9.331, 11.702], [10.419, 0.473, 9.845], [1.267, 0.123, 5.154], [0.964, 1.631, 11.918], [5.297, 0.058, 7.637], [2.272, 2.344, 8.497], [1.971, 1.234, 7.367], [5.749, 4.013, 6.863], [7.004, 6.656, 6.068], [9.678, 9.771, 10.63], [10.045, 2.179, 23.411], [1.613, 5.268, 18.096], [7.368, 3.915, 20.163], [6.251, 5.584, 19.44], [9.583, 8.645, 18.975], [3.647, 3.927, 23.837], [2.204, 7.426, 22.315], [4.795, 5.676, 23.403], [0.508, 5.582, 19.737], [7.302, 9.445, 17.984], [6.833, 4.452, 17.611], [10.043, 5.678, 23.419], [6.045, 5.677, 21.818], [6.087, 0.426, 23.785], [8.859, 4.042, 17.851], [1.527, 7.349, 20.117], [8.895, 7.429, 23.846], [5.168, 1.553, 15.176], [8.898, 0.435, 23.845], [1.883, 3.926, 15.124], [8.896, 3.926, 23.841], [4.794, 9.173, 23.409], [0.793, 9.21, 19.722], [0.794, 9.171, 21.834], [5.063, 8.818, 15.52], [0.887, 2.122, 19.612], [1.761, 9.635, 17.98], [0.838, 3.929, 23.784], [4.479, 8.988, 18.438], [4.908, 3.738, 19.721], [10.119, 0.524, 19.885], [3.322, 9.175, 22.022], [10.075, 3.673, 19.429], [1.325, 1.224, 14.572], [1.418, 5.547, 16.141], [8.574, 2.179, 22.022], [0.838, 0.428, 23.784], [7.46, 7.428, 22.312], [7.821, 9.878, 14.445], [3.647, 7.426, 23.836], [10.046, 9.177, 23.421], [3.397, 4.215, 18.558], [8.573, 9.18, 22.034], [3.319, 5.676, 22.02], [6.076, 2.831, 16.58], [0.801, 2.177, 21.828], [2.955, 0.739, 16.472], [7.415, 0.418, 20.12], [0.793, 5.681, 21.832], [3.326, 2.175, 22.027], [6.088, 3.933, 23.784], [6.199, 2.134, 19.706], [3.647, 0.424, 23.84], [6.12, 9.299, 19.669], [1.974, 4.064, 20.225], [4.172, 3.628, 16.66], [9.233, 5.984, 18.565], [7.461, 0.429, 22.317], [2.598, 2.295, 18.535], [8.572, 5.679, 22.031], [6.087, 7.423, 23.78], [0.941, 0.11, 16.369], [7.458, 3.929, 22.312], [3.505, 0.412, 18.506], [4.794, 2.176, 23.416], [9.597, 9.76, 16.674], [6.048, 2.183, 21.833], [2.137, 0.374, 20.178], [0.837, 7.428, 23.793], [6.048, 9.172, 21.827], [2.209, 3.926, 22.311], [2.21, 0.425, 22.313], [10.0, 4.41, 16.326], [7.848, 7.496, 15.479], [4.877, 0.457, 20.055], [9.097, 6.178, 11.719], [0.103, 1.531, 17.587], [3.126, 2.355, 15.208], [4.403, 6.025, 18.748], [6.57, 6.955, 17.747], [6.92, 7.433, 20.215], [4.707, 7.499, 17.064], [0.837, 2.825, 9.258], [0.16, 7.212, 16.099], [0.041, 9.495, 11.969], [7.8, 2.117, 17.927], [5.865, 10.291, 14.57], [10.207, 3.239, 14.068], [5.542, 4.223, 13.583], [8.487, 7.765, 17.423], [5.296, 1.552, 17.93], [8.859, 0.324, 18.314], [3.556, 2.509, 13.207], [1.533, 10.406, 12.855]]}, "structure_after_r2SCAN": {"cell_angstrom": [10.5, 10.5, 29.0], "elements": "Si O O O O O O Si O Si O O Si O Si Si O O O O O O O Si O Si Si Si O Si O O Si O Si O O O Si Si O O O O O O Si Si O O O O O O Si Si O O O O O Si Si O O O O Si O Si O Si Hf O O Hf O O Hf Hf Hf O O Hf O O Hf O O O O O O Hf Hf O O Hf O O O O O O O O Hf O O Hf O O Hf Hf O O Hf O O O O O O Hf O Hf O O O Hf O O O Hf Hf Hf Hf O O O O O Hf Hf O O O Sr O Zr O O O Zr O O O O Zr Sr O Zr O Zr O Zr", "tags": "1110101010101110100110010101011000111110100101100001110011010011010000012111122211122211212122121112111211122212212212112221211112122121212122221111111111111111111111", "positions_angstrom": [[7.477, 3.5, 13.399], [2.926, 9.242, 11.528], [1.594, 8.934, 14.418], [4.388, 4.452, 6.04], [1.88, 6.328, 13.917], [7.135, 4.186, 5.972], [3.637, 5.0, 12.416], [8.097, 5.47, 6.348], [7.367, 2.354, 12.169], [2.338, 1.19, 5.784], [6.453, 1.51, 9.755], [5.652, 2.505, 7.417], [5.632, 7.477, 9.617], [6.883, 6.394, 9.927], [0.86, 7.494, 14.483], [0.326, 8.301, 8.409], [8.28, 10.064, 11.129], [5.387, 7.601, 8.017], [7.51, 8.94, 6.95], [5.991, 9.854, 12.65], [3.67, 6.232, 16.149], [2.685, 3.723, 7.752], [7.8, 0.941, 7.541], [2.128, 5.567, 12.438], [9.202, 10.196, 5.395], [6.7, 2.762, 10.765], [0.176, 9.542, 5.726], [2.696, 7.968, 10.546], [9.549, 5.746, 5.647], [4.649, 3.73, 12.534], [10.048, 7.525, 13.529], [5.148, 8.707, 5.755], [6.307, 1.23, 8.189], [0.181, 9.492, 7.341], [1.076, 1.577, 10.331], [8.615, 4.517, 12.982], [9.705, 8.424, 9.598], [4.129, 7.264, 10.168], [7.316, 5.091, 9.058], [5.132, 10.328, 6.012], [7.943, 2.785, 14.785], [1.743, 5.409, 5.812], [5.978, 4.854, 8.253], [1.895, 6.78, 11.344], [0.517, 6.892, 7.619], [2.702, 1.454, 9.8], [8.546, 8.075, 13.99], [0.481, 6.482, 6.045], [0.49, 7.967, 5.259], [2.345, 2.781, 5.326], [3.814, 0.568, 5.466], [6.269, 8.761, 10.323], [1.76, 8.383, 9.258], [0.915, 4.582, 12.235], [2.765, 4.144, 6.181], [6.256, 7.944, 6.687], [7.71, 3.864, 10.026], [7.756, 7.853, 12.506], [8.501, 5.274, 7.923], [5.277, 3.489, 11.032], [6.557, 0.323, 5.349], [7.849, 10.387, 6.28], [7.052, 9.145, 11.686], [10.499, 0.44, 9.841], [1.267, 0.123, 5.154], [1.075, 1.545, 11.925], [5.297, 0.058, 7.637], [2.272, 2.344, 8.497], [1.971, 1.234, 7.367], [5.749, 4.013, 6.863], [7.004, 6.656, 6.068], [9.776, 9.738, 10.65], [10.767, 1.788, 23.179], [2.222, 4.886, 17.912], [8.072, 3.541, 19.912], [6.906, 5.22, 19.247], [10.236, 8.318, 18.723], [4.369, 3.537, 23.605], [2.926, 7.036, 22.084], [5.517, 5.285, 23.171], [1.131, 5.217, 19.549], [7.923, 9.096, 17.772], [7.454, 4.124, 17.443], [10.765, 5.287, 23.187], [6.767, 5.286, 21.586], [6.809, 0.035, 23.553], [9.458, 3.664, 17.763], [2.179, 6.971, 19.87], [9.617, 7.038, 23.614], [5.703, 1.404, 14.935], [9.62, 0.044, 23.613], [2.399, 3.677, 15.01], [9.618, 3.536, 23.609], [5.516, 8.783, 23.177], [1.46, 8.837, 19.494], [1.516, 8.781, 21.602], [5.545, 8.494, 15.458], [1.562, 1.743, 19.407], [2.398, 9.284, 17.742], [1.56, 3.539, 23.552], [5.098, 8.6, 18.286], [5.585, 3.337, 19.484], [10.802, 0.139, 19.695], [4.044, 8.784, 21.79], [10.752, 3.298, 19.27], [1.78, 1.0, 14.472], [1.913, 5.278, 16.006], [9.296, 1.788, 21.79], [1.56, 0.037, 23.552], [8.182, 7.038, 22.08], [8.24, 9.642, 14.289], [4.368, 7.035, 23.604], [10.767, 8.787, 23.189], [4.022, 3.861, 18.403], [9.295, 8.79, 21.802], [4.041, 5.286, 21.788], [6.654, 2.57, 16.392], [1.523, 1.786, 21.596], [3.585, 0.36, 16.18], [8.091, 0.031, 19.9], [1.515, 5.29, 21.6], [4.047, 1.784, 21.795], [6.81, 3.542, 23.552], [6.864, 1.742, 19.468], [4.369, 0.034, 23.608], [6.776, 8.905, 19.456], [2.658, 3.67, 20.009], [4.77, 3.358, 16.487], [9.844, 5.625, 18.438], [8.183, 0.038, 22.085], [3.241, 1.916, 18.267], [9.294, 5.289, 21.799], [6.808, 7.032, 23.548], [1.524, -0.206, 16.199], [8.18, 3.539, 22.08], [4.173, 0.036, 18.258], [5.515, 1.786, 23.184], [10.181, 9.471, 16.448], [6.769, 1.792, 21.601], [2.833, -0.012, 19.937], [1.559, 7.038, 23.562], [6.77, 8.782, 21.595], [2.931, 3.535, 22.079], [2.932, 0.034, 22.081], [10.523, 4.115, 16.201], [8.295, 7.237, 15.314], [5.554, 0.104, 19.804], [9.553, 5.986, 11.515], [0.723, 1.199, 17.428], [3.666, 2.112, 15.097], [5.031, 5.65, 18.574], [7.166, 6.602, 17.578], [7.632, 7.061, 19.99], [5.263, 7.101, 16.914], [0.85, 2.808, 9.28], [0.57, 6.933, 15.967], [0.182, 9.427, 11.938], [8.413, 1.754, 17.735], [6.292, 10.031, 14.595], [10.62, 3.032, 13.962], [5.94, 4.111, 13.491], [9.076, 7.398, 17.242], [5.934, 1.169, 17.649], [9.502, -0.046, 18.142], [3.94, 2.403, 13.095], [1.759, 10.282, 12.775]]}, "run_times": ["melt and quench of 2 cells with the learned potential PET-MAD, 64 runs (166 atoms): 2,000 to 5,212 s each on 4 vCPUs (AMD EPYC, Intel Xeon).", "r²SCAN relaxation, 128 runs (166 atoms): 101 to 847 s each on 16 vCPUs (AMD EPYC, Intel Xeon).", "HSE06 single point, 4 runs (166 atoms): 490 to 643 s each on 16 vCPUs (AMD EPYC)."]}